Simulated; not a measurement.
{"formula": "Na2Ti3O7", "space_group": "P2_1/m", "property": "band gap", "method": {"name": "HSE06, without phonons or spin–orbit coupling, but for the values that name the coupling", "program": "dft"}, "notes": ["HSE06's band edges were sought on its k-mesh, at points where the ground state's bands lie at or near their edges, and where its own levels pointed to a narrower gap. So a place that symmetry doesn't fix is usually taken from those bands, and is only rough.", "Coordinates of k are in the reciprocal axes of the conventional cell."], "structure": {"cell": {"a": 8.553, "b": 3.785, "c": 9.135, "beta": 101.77}, "sites": [["Na", "2e", -0.001, 0.25, 0.1583], ["Na", "2e", 0.1818, 0.25, 0.5872], ["Ti", "2e", 0.5309, 0.25, 0.28], ["Ti", "2e", 0.6474, 0.25, 0.9851], ["Ti", "2e", 0.7496, 0.25, 0.676], ["O", "2e", 0.3034, 0.25, 0.3169], ["O", "2e", 0.415, 0.25, 0.0436], ["O", "2e", 0.5152, 0.25, 0.7534], ["O", "2e", 0.6497, 0.25, 0.4625], ["O", "2e", 0.7188, 0.25, 0.1878], ["O", "2e", 0.8255, 0.25, 0.909], ["O", "2e", 0.9446, 0.25, 0.6536]], "relaxed_in": "r²SCAN", "starting_structure": "a measured one from the Crystallography Open Database"}, "values": {"band_gap_eV": 4.81, "gap_type": "indirect", "valence_top_at": "near k = (0.49, 0.41, −0.51)", "conduction_bottom_at": "zone-boundary point k = (0, 0, 0.5)", "least_direct_gap_eV": 4.85, "least_direct_gap_at": "Γ", "band_gap_with_spin_orbit_eV": 4.81}, "measured": ["Measured: optical gap 3.7 eV (pristine, undoped, UV-vis diffuse reflectance)."], "ground_state": {"method": "r²SCAN", "program": "dft", "energy_above_hull_meV_per_atom": 8, "band_gap_eV": 3.57, "magnetic_order": "none"}, "notes_on_the_results": {"notes": ["Spin–orbit coupling doesn't change the gap in r²SCAN on this structure, and so is taken not to change HSE06's."], "on_the_method": {"known_error": "In our tests on 35 oxides of early transition metals to which it gave over 4 eV, HSE06's gap was always wider than the measured one, mostly an edge of absorption, by 1.0 eV on average."}}, "run_times": {"this_property": ["HSE06 single point with band energies (24 atoms, 30 k-points, bands at 7 k-points): 38 s on 16 vCPUs (AMD EPYC).", "r²SCAN+SOC single point with band energies (24 atoms, 36 k-points, with a search for the band edges over many further k-points): 19 s on 16 vCPUs (AMD EPYC).", "Together these used 15 vCPU-minutes.", "Of these, the runs added for a study of the band edges with spin–orbit coupling (methods run: r²SCAN+SOC) used 5.1 vCPU-minutes.", "A calculation may also rest on runs that weren't added for it."]}}